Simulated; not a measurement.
{"formula": "Sc5Co2Zn", "space_group": "I4/mcm", "property": "magnetic ground state among collinear orders", "method": {"name": "r²SCAN", "program": "dft", "known_error": "On metals of V to Ni other than oxides and halides in our tests, it told rightly whether a magnet has a net moment or is an antiferromagnet in 82 of 96, made strong magnets' net moments 14% too large on average, and gave moments to 13 of 22 that have no magnetic order. Its competing phases and elements may have used any of our builds. Put on one zero, their energies agreed within 0.13 meV per atom in nine of ten, but about one magnetic run in fifty ended in another state."}, "notes": ["The moments are spins alone, and a site's is that within a sphere whose radius is about 0.4 of its atom's shortest bond.", "r²SCAN puts the magnetic metals Cr, Fe and Co too low in energy beside many of their compounds, so one that has been made can seem unstable, most of all where that element is among its competing phases.", "Plain r²SCAN's moments in the antiferromagnetic metals that we tested were about right where the measured ones are large, but 1 to 2 μB too high where those are about 2 μB or less. Plain r²SCAN also gives moments, small or large, to many metals that have no magnetic order."], "caution": "Some of these results are doubtful; see the notes after them.", "values": {"magnetic_order": "antiferromagnetic", "kind_of_order_is_decided_in_this_method": false, "net_moment_μB_per_formula_unit": 0.0, "site_moments_μB": {"Co": [0.64, -0.64]}, "list_of_orders": [{"order": "the ground state's order (spins opposed in all of the Co–Co pairs at 2.67 Å, half at 3.87 Å and all at 5.47 Å)", "energy_meV_per_magnetic_atom": -1.7}, {"order": "spins opposed in none of the Co–Co pairs at 2.67 Å, all at 3.87 Å and none at 5.47 Å (0.3 μB on Co)", "energy_meV_per_magnetic_atom": -0.9}, {"order": "spins opposed in all of the Co–Co pairs at 2.67 Å and all at 5.47 Å (0.5 μB on only half of the Co)", "energy_meV_per_magnetic_atom": -0.7}, {"order": "spins opposed in all of the Co–Co pairs at 2.67 Å and none at 5.47 Å (0.4 μB on only half of the Co)", "energy_meV_per_magnetic_atom": -0.5}, {"order": "no moments", "energy_meV_per_magnetic_atom": 0}]}, "structure": {"cell": {"a": 7.087, "c": 11.939}, "sites": [["Sc", "4c", 0, 0, 0], ["Sc", "16l", 0.1597, 0.6597, 0.1386], ["Co", "8h", 0.3648, 0.8648, 0], ["Zn", "4a", 0, 0, 0.25]], "relaxed_in": "r²SCAN", "starting_structure": "a calculated one from the Alexandria database"}, "ground_state": {"method": "r²SCAN", "program": "dft", "energy_above_hull_meV_per_atom": 74}, "notes_on_the_results": {"notes": ["By their coarse meshes of k-points, the list's energies can be several meV off.", "The magnetic order is undecided, since the lowest states are too close to rank with confidence. The values are for one of them. Spins are opposed in all of the Co–Co pairs at 2.71 Å and in half at 3.90 Å. The spins form alternating (100) layers, 1.6 to 1.9 Å apart. DFT often gives a metal weak moments that the real one lacks, so this one's may not be real.", "This is the lowest state found from ten collinear starts. The list's distances and energies, per Co, are from rougher runs with fewer k-points, on the structure relaxed from parallel spins. With the two compared states relaxed and with the full k-points, this state lies 3.9 meV per Co below the state without moments."]}}